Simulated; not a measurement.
{"formula": "Co2MnGe", "space_group": "Fm-3m", "property": "lattice thermal conductivity", "of": {"temperature_K": 300}, "method": {"name": "the phonons' Boltzmann equation with three-phonon, four-phonon and isotope scattering but none by electrons or spins, and wave-like tunnelling between branches, on forces from r²SCAN", "program": "The DFT code, phono3py 4.13 and FourPhonon 1.3, with our own scripts for the force constants", "known_error": "In our test on six metals, against the lattice's part in published calculations that have the electrons' scattering, three came within 15% and three were about 2 to 4 times too high, and four carbides and nitrides that we checked for their high values were 4 to 9 times too high."}, "notes": ["The crystal is taken as perfectly ordered, and any mixing of its elements on one kind of site, as in a solid solution, would usually lower the conductivity, and greatly if their masses differ widely.", "The conductivity is a mean over directions, for the perfect lattice as it is at 0 K, whether or not that survives to this temperature.", "The force constants were fitted to the forces in 72 randomly displaced supercells, without the long-range forces of Born charges, which need a gap.", "The forces are those of its ferromagnetic order at 0 K. Heat that the spins carry is left out, and so is their scattering of phonons.", "In r²SCAN the crystal has no gap, or one of under 0.1 eV. Heat that electrons carry, which is most of a good metal's, is left out, and so is their scattering of phonons. In our test, InAs, InSb and black phosphorus, whose calculated gaps are under 0.1 eV, came within 13% of their measured conductivities. Cu, TiC and θ-TaN came within 15% of the lattice's part in published calculations that have that scattering, but W was 4 times as high. Al was about 2 to 3.5 times as high as published even without it.", "The strongest bonds set the cubic forces' share, which says little of a loosely held atom.", "The carriers' medians are weighted by the heat that each mode carries, and that of the free path needn't be the product of the other two. These medians follow whichever modes still carry the heat, so more scattering can raise them.", "Branches are counted from the lowest at each wavevector.", "The phonons' mesh has 3,375 wavevectors, and a listed mode's share of the heat is that of all its equivalent wavevectors together. The modes nearest Γ also stand for the longer waves that the mesh misses, so their shares, and those of the lowest frequencies, depend on the mesh.", "Tunnelling between branches is in the conductivity, and is left out of the shares of the heat and of the medians. Tunnelling isn't calculated again for any figure in grains, with one isotope or without four-phonon scattering.", "The grains' walls are taken to scatter every phonon.", "The heat capacity and the diffusivity too are the vibrations' alone.", "The supercells' electrons are smeared by 0.2 eV, which weakens any anomaly that comes from the Fermi surface.", "Wavevectors q are in the reciprocal axes of the conventional cell.", "The remaining notes are on the crystal's structure and ground state.", "r²SCAN can give a metal moments that are too large, or that the real one lacks, and can choose the wrong order."], "structure": {"cell": {"a": 5.685}, "sites": [["Co", "8c", 0.25, 0.25, 0.25], ["Mn", "4a", 0, 0, 0], ["Ge", "4b", 0.5, 0.5, 0.5]], "relaxed_in": "r²SCAN", "starting_structure": "a calculated one from the Materials Project"}, "values": {"conductivity_W_per_m_K": 32, "isotopically_pure_conductivity_W_per_m_K": 35, "conductivity_in_100_nm_grains_W_per_m_K": 23, "lattice_thermal_diffusivity_mm2_per_s": 9.7, "isochoric_heat_capacity_MJ_per_m3_K": 3.28, "heat_carriers": {"median_free_path_nm": 27, "median_speed_km_per_s": 2.8, "median_lifetime_ps": 9.8, "percent_of_heat_capacity_that_carries_half_the_heat": 8.7}, "frequency_below_which_heat_is_carried_cm-1": {"50%": 155, "90%": 226}, "percent_of_heat_by_frequency_cm-1": {"0 to 25": 3, "25 to 50": 8, "50 to 75": 4, "75 to 100": 8, "100 to 125": 11, "125 to 150": 13, "150 to 175": 15, "175 to 200": 14, "200 to 225": 14, "225 to 250": 8, "over 250": 2}, "percent_of_heat_by_branch": {"1": 21, "2": 16, "3": 25, "4": 7, "5": 8, "6": 10, "7 to 12": 13}, "modes_that_carry_the_most_heat": [{"branch": 3, "at": "q = (2/15, 0, 0)", "equivalent_wavevectors": 6, "frequency_cm-1": 45, "speed_km_per_s": 5.7, "lifetime_ps": 78, "percent_of_heat": 2.2}, {"branch": 3, "at": "q = (1/15, 1/15, 1/15)", "equivalent_wavevectors": 8, "frequency_cm-1": 45, "speed_km_per_s": 6.6, "lifetime_ps": 30, "percent_of_heat": 1.5}, {"branch": 1, "at": "q = (1/15, 1/15, 1/15)", "equivalent_wavevectors": 8, "frequency_cm-1": 22, "speed_km_per_s": 3.2, "lifetime_ps": 100, "percent_of_heat": 1.3}, {"branch": 2, "at": "q = (1/15, 1/15, 1/15)", "equivalent_wavevectors": 8, "frequency_cm-1": 22, "speed_km_per_s": 3.2, "lifetime_ps": 100, "percent_of_heat": 1.3}, {"branch": 3, "at": "q = (1/5, 1/15, 1/15)", "equivalent_wavevectors": 24, "frequency_cm-1": 80, "speed_km_per_s": 6.0, "lifetime_ps": 14, "percent_of_heat": 1.3}, {"branch": 3, "at": "q = (1/3, 1/5, 1/15)", "equivalent_wavevectors": 48, "frequency_cm-1": 139, "speed_km_per_s": 5.2, "lifetime_ps": 9.7, "percent_of_heat": 1.3}, {"branch": 3, "at": "q = (2/5, 4/15, 2/15)", "equivalent_wavevectors": 48, "frequency_cm-1": 170, "speed_km_per_s": 4.5, "lifetime_ps": 11, "percent_of_heat": 1.0}, {"branch": 3, "at": "q = (7/15, 1/5, 1/15)", "equivalent_wavevectors": 48, "frequency_cm-1": 169, "speed_km_per_s": 4.5, "lifetime_ps": 10, "percent_of_heat": 1.0}], "heat_capacity_weighted_anharmonic_linewidth_percent_of_frequency": 0.38, "cubic_forces_at_classical_thermal_displacements_percent_of_harmonic": 14, "four_phonon_percent_of_heat_carrying_phonons_scattering": 13, "tunnelling_percent_of_conductivity": 1}, "ground_state": {"method": "r²SCAN", "program": "dft", "energy_above_hull_meV_per_atom": 0, "magnetic_order": "ferromagnetic"}, "notes_on_the_results": {"notes": ["The conductivity would be 22% higher without four-phonon scattering, and 8% lower in the relaxation-time approximation.", "Our own correction for the longest sound waves, which phono3py's mesh samples poorly, gives 4% of the conductivity.", "A separate calculation of its harmonic spectrum, by frozen waves, found no imaginary mode at its own wavevectors."]}, "run_times": {"this_property": ["Drawing of randomly displaced supercells: 1 s on 4 vCPUs (AMD EPYC).", "r²SCAN single point, 76 runs (spin-polarised): from 39 s (16 atoms, 100 k-points) to 9.5 min (32 atoms, 120 k-points) on 16 vCPUs, summing to 2.7 h.", "phono3py and FourPhonon, phonon Boltzmann transport with three-phonon scattering and randomly sampled four-phonon processes, after a fit of force constants to given forces (4 atoms, 3,375 three-phonon q-points): 89 s on 16 vCPUs (Intel Xeon).", "Together these used 43 vCPU-hours."]}}